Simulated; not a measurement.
{"formula": "RhBiSb", "space_group": "P2_1/c", "property": "optical response and colour of a metal", "method": {"name": "r²SCAN", "program": "dft", "known_error": "In our tests on 21 metals, its reflectance near 633 nm missed the measured one by 4 percentage points in the median, but by 19 to 28 in copper, TiN and AuAl₂, and in an earlier test by 38 in VN."}, "notes": ["The spectrum is that of independent particles, without local fields or spin–orbit coupling. The free electrons' damping isn't calculated, but taken as 0.1 eV. The transitions between bands are smeared by 0.1 eV, and their lifetimes, which would smooth peaks and dips, are left out.", "A reflectance is a flat surface's at normal incidence, and the colour is that of its mirror reflection in daylight. They and ε are means over polarisations. The film is free-standing and has that mean ε, and the sunlight is AM1.5G. The sphere is far smaller than the wavelength, and a value for a range is a mean over photon energy. The dip is the lowest clear local minimum from 390 to 750 nm, and its place is only rough."], "caution": "Some of these results are doubtful; see the notes after them.", "values": {"unscreened_plasma_energy_of_free_electrons_eV": null, "polarisation_of_plasmon_and_onset": "none, as they are those of the mean ε", "lowest_plasmon_eV": null, "interband_onset_eV": null, "reflectance_percent": {"450 nm": 58, "550 nm": 55, "633 nm": 53, "650 nm": 52}, "permittivity_at_633_nm": {"ε1": 17, "ε2": 25}, "dip_in_reflectance": {"wavelength_nm": 720, "reflectance_percent": 52}, "interband_ε2": {"0.5 eV": 23, "0.75 eV": 34, "1 eV": 31, "1.25 eV": 26, "1.5 eV": 24, "2 eV": 26, "3 eV": 25, "5 eV": 8.5}, "colour_CIELAB": {"L*": 79, "a*": 0, "b*": -2, "C*": 2}, "sunlight_absorbed_by_an_opaque_piece_percent": 45, "daylight_through_a_10_nm_film_percent": 15, "width_of_hyperbolic_range_eV": 0.0, "absorption_of_a_small_sphere_in_water_um2_per_um3": {"400 to 700 nm": 8.2, "700 to 1350 nm": 3.3}, "mean_interband_ε2_from_800_to_2500_nm": 29}, "structure": {"cell": {"a": 6.81, "b": 6.736, "c": 6.879, "beta": 116.98}, "sites": [["Rh", "4e", 0.2409, 0.0081, 0.2207], ["Bi", "4e", 0.1559, 0.6397, 0.3262], ["Sb", "4e", 0.3519, 0.1382, 0.6266]], "relaxed_in": "r²SCAN", "starting_structure": "a calculated one from the Open Quantum Materials Database"}, "ground_state": {"method": "r²SCAN", "program": "dft", "energy_above_hull_meV_per_atom": 29, "magnetic_order": "none"}, "notes_on_the_results": {"notes": ["In this method it is a semimetal, whose few free carriers depend on how the Fermi level is smeared. Their plasma energy comes out about 1.4 eV (1.6 along c, 1.4 along b and 1.2 perpendicular to the bc plane), which is too rough to count as a value, and the plasmon gets none either.", "Up to 8 eV, the mean ε₂ of the transitions between bands has local peaks of 34 at 0.8 eV and 28 at 2.6 eV. It is already over 1 at 0.3 eV, the lowest energy that is looked at, so no onset is given.", "At 633 nm, depending on the polarisation, the reflectance runs from 50 to 55%, a contrast of 6 points by the unrounded values.", "The absorption of a small sphere of it in water has no strong, clear peak between 0.5 and 5 eV, but rises to 62 μm² per μm³ by 5 eV. The sphere's plasmon needs ε₁ near −3.5 and a small ε₂.", "From 2.78 eV to 3.13 eV, ε₁ is negative for one polarisation and positive for another. But to count as hyperbolic it has to be larger in size than ε₂ in both, and no such range is 0.05 eV wide. Within that stretch it comes nearest at 3.01 eV, where ε is −1.9 + 27i at 6° from c and 1.8 + 24i nearly perpendicular to the bc plane.", "The remaining notes are on the crystal's structure and ground state.", "Started from a learned potential's guess instead, DFT relaxes the crystal into another form, with space group P2_1/c and 23.51 Å³ per atom, which is 29 meV per atom lower.", "The crystal lies 29 meV per atom above another structure of this formula, one built by analogy with a form of RhSbAs, in space group P2_1/c too but with its atoms arranged differently.", "Spin–orbit coupling takes the ground state's density of states at the Fermi level from 0.13 to 0.10 per eV per atom."]}, "run_times": {"this_property": ["r²SCAN single point with independent-particle optics (12 atoms, 240 k-points, 120-point k-mesh for the optics, 194 bands, k·p interpolation between the k-points): 67 s on 16 vCPUs (AMD EPYC)."]}}